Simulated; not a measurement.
{"formula": "Ag2Ta4O11", "space_group": "R-3c", "property": "lattice thermal conductivity", "of": {"temperature_K": 600}, "method": {"name": "the phonons' Boltzmann equation with three-phonon, four-phonon and isotope scattering, and wave-like tunnelling between branches, on forces from r²SCAN", "program": "The DFT code, phono3py 4.13 and FourPhonon 1.3, with our own scripts for the force constants", "known_error": "In our tests near 300 K, some in PBEsol, crystals that were too anharmonic for this method or had imaginary modes came out at 0.3 to 4 times the measured value."}, "notes": ["The crystal is taken as perfectly ordered, and any mixing of its elements on one kind of site, as in a solid solution, would usually lower the conductivity, and greatly if their masses differ widely.", "An element's sites are numbered in the order in which the structure lists them.", "Wavevectors q are in the reciprocal axes of the conventional cell.", "The values leave out spin–orbit coupling.", "The remaining notes are on the crystal's structure and ground state.", "r²SCAN puts Cu's and Ag's filled d levels too high, so such a compound's gap is typically 0.8 to 1.5 eV too narrow, and can close."], "caution": "Some of these results are doubtful; see the notes after them.", "structure": {"cell": {"a": 6.213, "c": 36.957}, "sites": [["Ag", "12c", 0, 0, 0.1707], ["Ta", "6b", 0, 0, 0], ["Ta", "18e", 0.3635, 0, 0.25], ["O", "12c", 0, 0, 0.0932], ["O", "18e", 0.752, 0, 0.25], ["O", "36f", 0.0347, 0.2768, 0.531]], "relaxed_in": "r²SCAN", "starting_structure": "a calculated one from the Materials Project"}, "values": {"conductivity_W_per_m_K": null}, "ground_state": {"method": "r²SCAN", "program": "dft", "energy_above_hull_meV_per_atom": 0, "magnetic_order": "none"}, "notes_on_the_results": {"notes": ["The conductivity isn't settled, since at 600 K the calculated widths of its phonons are on average 16.5% of their frequencies, counting none as over 100%, and we trust this perturbation theory only up to 8%. Without four-phonon scattering, whose calculated rates are unsure once they are so high, the mean width would be 9.3%. The fitted force constants give no imaginary phonon.", "The solution itself came to 1.31 W/(m K), as a mean over directions. That and the figures below may be far off, and count as no values. In our tests, crystals that were too anharmonic mostly came out at 0.4 to 0.9 times their measured conductivities, but CuI at 4 times. The force constants were fitted to the forces in 44 randomly displaced supercells, with Born charges found by perturbation theory with r²SCAN.", "By direction, the solution came to 1.22 W/(m K) in the plane of a and b, and 1.49 along c.", "The heat capacity is 3.17 MJ/(m³ K). In displacements as large as classical thermal motion's, the cubic forces are 19% of the harmonic ones. The strongest bonds set that figure, which says little of a loosely held atom. Over all the modes, most of which carry little heat, the phonons' widths are on average 16.5% of their frequencies, and would be 9.3% without four-phonon scattering. Four-phonon collisions make 31% of the scattering of those that carry the heat.", "Half of the heat is carried by phonons below 108 cm⁻¹, and nine tenths below 572, in a spectrum that reaches 887. Half is carried by free paths of over 0.43 nm, in modes that hold 5.6% of the heat capacity. Half is carried by phonons that are faster than 2.0 km/s, and half by those that live longer than 0.25 ps. These medians follow whichever modes still carry the heat, so more scattering can raise them.", "By frequency, in steps of 100 cm⁻¹ from zero, the shares of the heat are 45, 22, 8, 6, 6, 3, 3 and 4%, with 3% above 800. By branch, counted from the lowest at each wavevector, the first 6 carry 9, 14, 3, 1, 2 and 0%, and the other 96 together 71%.", "These are the 8 modes with the largest shares of the heat on this mesh of 147 wavevectors, each with its number of equivalent wavevectors, its frequency, speed and lifetime, and their joint share: branch 2 at q = (1/7, 0, 0), ×6, 25 cm⁻¹, 2.6 km/s, 4.5 ps, 6.3%; branch 2 at q = (0, 0, 1), a wave that triples the cell, ×2, 25 cm⁻¹, 2.4 km/s, 7.3 ps, 3.6%; branch 1 at q = (0, 0, 1), a wave that triples the cell, ×2, 25 cm⁻¹, 2.4 km/s, 7.3 ps, 3.6%; branch 3 at q = (1/7, 0, 0), ×6, 40 cm⁻¹, 3.0 km/s, 1.0 ps, 1.9%; branch 1 at q = (1/7, 0, 0), ×6, 17 cm⁻¹, 2.6 km/s, 1.1 ps, 1.5%; branch 18 at q = (1/7, 0, 1), ×6, 89 cm⁻¹, 3.6 km/s, 0.72 ps, 1.3%; branch 5 at q = (0, 0, 1), a wave that triples the cell, ×2, 49 cm⁻¹, 3.3 km/s, 1.3 ps, 1.2%; branch 1 at q = (1/7, 0, 1), ×6, 31 cm⁻¹, 2.1 km/s, 1.3 ps, 1.2%. The modes nearest Γ also stand for the longer waves that the mesh misses, so their shares, and those of the lowest frequencies, depend on the mesh. The four-phonon rates are sampled at random, so the lifetime and share of a mode that is scattered mostly that way can be far off.", "It would be 18% higher without four-phonon scattering, the same with one isotope of each element, and the same by relaxation times, which treat every collision as resisting the flow. Tunnelling between modes gives 74% of it, or 0.97 W/(m K), which is left out of the shares of the heat above. Our own correction for the longest sound waves, which phono3py's mesh samples poorly, gives 3% of the conductivity. In grains of 100 nm, whose walls scatter every phonon, it is 1.30 W/(m K), or 99% as much. Of the heat in those grains, tunnelling aside, half is carried below 112 cm⁻¹ and nine tenths below 579, and the lowest three branches carry 24%. With the bulk crystal's tunnelling, the conductivity within such a grain is 1.21 W/(m K) along a, 1.21 along b and 1.47 along c. Tunnelling isn't calculated again for the mean values without four-phonon scattering, with one isotope of each element and in grains, but is held at 0.97 W/(m K).", "By the fitted force constants, the lowest optical mode at Γ is 47 cm⁻¹, moving the atoms mostly perpendicular to c, with 73% of its kinetic energy on Ag and 26% on Ta (16% on Ta1); and the lowest mode of the waves that double the cell, at q = (0, 0, 3/2), is 35 cm⁻¹, moving the atoms mostly perpendicular to c, with 58% of its kinetic energy on Ta (48% on Ta2 and 10% on Ta1), 31% on Ag and 12% on O. Under 40 cm⁻¹ the fit can be off by tens of cm⁻¹, and can hide a weak instability.", "At 600 K its phonons are strongly damped. Heat then also shifts their frequencies, which is left out, and can change the value by a third or more.", "A separate calculation of its harmonic spectrum, by frozen waves, found no imaginary mode at its own wavevectors."]}, "run_times": {"this_property": ["Drawing of randomly displaced supercells: 2 s on 4 vCPUs (AMD EPYC).", "r²SCAN single point, 48 runs: from 9 s (102 atoms, 2 k-points) to 73 s (170 atoms, 6 k-points) on 16 vCPUs (AMD EPYC), summing to 19 min.", "r²SCAN DFPT permittivity and Born charges with their ground state (34 atoms, 49 k-points, further k-points of its own for the field's response): 48 s on 16 vCPUs (AMD EPYC).", "phono3py and FourPhonon, phonon Boltzmann transport with three-phonon scattering and randomly sampled four-phonon processes, after a fit of force constants to given forces (34 atoms, 147 three-phonon q-points): 6.6 min on 16 vCPUs (AMD EPYC).", "Together these used 7.1 vCPU-hours."]}}